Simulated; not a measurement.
{"formula": "Hf2TiRh5", "space_group": "Pbam", "property": "electric field gradients and quadrupole couplings", "method": {"name": "r²SCAN", "program": "dft", "known_error": "In our tests on 74 crystals, 83 quadrupole couplings of various elements lay typically 10% from the measured ones, and within 25% four times in five, though small ones can be far off."}, "notes": ["The gradients are for atoms at rest. Vzz is the tensor's principal value of largest size. A coupling is the size of eQVzz/h, for the isotope's tabulated quadrupole moment Q (Stone, IAEA, INDC(NDS)-0833, 2021). A site's number counts its element's sites in the structure's order.", "Spin–orbit coupling is left out, which can move the gradients at and beside Hf. In our tests it moved some heavy elements' by next to nothing, and Bi's in Bi₂Se₃ by over half."], "caution": "Some of these results are doubtful; see the notes after them.", "values": {"sites": {"Hf": {"Vzz_1e21_V_per_m2": -2.28, "asymmetry": 0.43, "isotope": "177Hf", "quadrupole_coupling_size_MHz": 186, "highest_NQR_line_MHz": 39.0}, "Ti": {"Vzz_1e21_V_per_m2": 2.6, "asymmetry": 0.71, "Vzz_axis": "towards a neighbouring Rh", "isotope": "49Ti", "quadrupole_coupling_size_MHz": 15.5, "highest_NQR_line_MHz": 3.15}, "Rh1": {"Vzz_1e21_V_per_m2": -7.17, "asymmetry": 0.44}, "Rh2": {"Vzz_1e21_V_per_m2": 2.88, "asymmetry": 0.98}, "Rh3": {"Vzz_1e21_V_per_m2": -7.56, "asymmetry": 0.2}}}, "structure": {"cell": {"a": 5.524, "b": 10.741, "c": 4.173}, "sites": [["Hf", "4g", 0.1617, 0.3561, 0], ["Ti", "2b", 0, 0, 0.5], ["Rh", "2d", 0, 0.5, 0.5], ["Rh", "4g", 0.1788, 0.1038, 0], ["Rh", "4h", 0.0924, 0.7613, 0.5]], "relaxed_in": "r²SCAN", "starting_structure": "a guess, made by putting other elements into another crystal's structure, and relaxing or resizing it with learned potentials"}, "ground_state": {"method": "r²SCAN", "program": "dft", "energy_above_hull_meV_per_atom": 0, "magnetic_order": "none"}, "notes_on_the_results": {"notes": ["At Hf, Rh1, Rh2 and Rh3, a coarser mesh of k-points may change the gradient by up to a quarter, or by 0.04 × 10²¹ V/m² where it is small.", "Where the asymmetry is near 1, Vzz's sign and axis say little."]}, "run_times": {"this_property": ["r²SCAN single point with electric field gradients, 2 runs (16 atoms): 14 s (378 k-points) and 40 s (780 k-points) on 16 vCPUs."]}}